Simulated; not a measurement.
{"formula": "Li3Y2PuTe6", "space_group": "C2/m", "property": "altermagnetism and spin splitting", "method": {"name": "r²SCAN+rVV10", "program": "dft", "known_error": "Its classing of a given order agreed with a second analysis for all 137 antiferromagnets in our tests, so it is as sure as the calculated order and structure."}, "notes": ["These values belong to the calculated collinear order, which may well not be the real one, and another order would have others.", "The values leave out spin–orbit coupling.", "The remaining notes are on the crystal's structure and ground state.", "A partly filled 5f shell has several states in r²SCAN, and a calculation can end in one that is up to 0.1 eV per atom above the lowest, with another gap and another ranking of the magnetic orders.", "The moments on plutonium are the spins alone, without the orbital moment, which opposes the spin and is usually as large or larger. The real moments on plutonium, and their order, may be quite different, or they may vanish. With five 5f electrons plutonium's real moment is about 1 μB at most, and with six it is zero, so a larger spin here doesn't mean a larger real moment.", "With moments on an open 5f shell, the gap in r²SCAN+rVV10 was typically one to two thirds of HSE06's in our tests, both without spin–orbit coupling, which may narrow them.", "r²SCAN+rVV10 can choose the wrong magnetic order, or give one to a crystal that really has none."], "caution": "The crystal's structure or ground state is in some doubt; see the notes after the results.", "structure": {"cell": {"a": 7.562, "b": 13.067, "c": 7.436, "beta": 109.61}, "sites": [["Li", "2a", 0, 0, 0], ["Li", "4g", 0, 0.3332, 0], ["Y", "4h", 0, 0.1667, 0.5], ["Pu", "2d", 0, 0.5, 0.5], ["Te", "4i", 0.2461, 0, 0.757], ["Te", "8j", 0.2459, 0.1692, 0.2438]], "relaxed_in": "r²SCAN+rVV10", "starting_structure": "a calculated one from the Alexandria database"}, "values": {"is_altermagnet": false, "largest_spin_moment_within_a_sphere_μB": 4.96}, "ground_state": {"method": "r²SCAN+rVV10", "program": "dft", "energy_above_hull_meV_per_atom": 2, "magnetic_order": "antiferromagnetic", "kind_of_order_is_decided_in_this_method": false}, "notes_on_the_results": {"notes": ["In the calculated order, spins are opposed in all of the Pu–Pu pairs at 7.44 Å and in 2/3 at 7.55 Å. The real crystal's pattern can be another.", "It isn't an altermagnet, since a translation takes one spin's atoms to the other's, which makes the two spins' bands the same at every k-point. None of the orders that were searched is one.", "The remaining notes are on the crystal's structure and ground state.", "The magnetic order is undecided, since the lowest states are too close to rank with confidence.", "The gap depends on the order: in r²SCAN+rVV10 and on the same k-points, another state, with a net moment of 5.0 μB per formula unit, has a gap that is 0.18 eV narrower."]}}